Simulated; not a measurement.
{"formula": "LiTlPbF4", "space_group": "P2_1/m", "property": "refractive index and optical absorption", "method": {"name": "r²SCAN by independent particles, moved to HSE06's gap, without excitons, local fields, phonons or spin–orbit coupling", "program": "dft", "known_error": "In our tests on 54 crystals with direct gaps over 1.2 eV, it missed the refractive index measured below the gap by 3% on average, while Abbe numbers were about a quarter too high, and absorption near the edge was often only half the measured."}, "notes": ["If p, d or f levels of Tl and Pb form a band edge, spin–orbit coupling mixes them, which can brighten a weak or forbidden transition, though not one that parity forbids.", "The onsets share the error of HSE06's gap. In our tests on ten halides of Tl or Pb, HSE06 without spin–orbit coupling missed the measured gap by 0.3 eV on average, either way.", "In our tests on five halides of Tl or Pb, HSE06's gap with the coupling was 0.4 to 1.0 eV narrower than the measured one.", "Coordinates of k are in the reciprocal axes of the conventional cell.", "The remaining notes are on the crystal's structure and ground state.", "Without spin–orbit coupling, the gap in r²SCAN of a halide of Tl or Pb is typically about 10% too narrow.", "With spin–orbit coupling a gap in r²SCAN is usually too narrow, so it needn't be nearer the real one than the gap without."], "caution": "Some of these results are doubtful; see the notes after them.", "structure": {"cell": {"a": 5.622, "b": 5.773, "c": 7.705, "beta": 106.64}, "sites": [["Li", "2e", 0.1438, 0.25, 0.271], ["Tl", "2e", 0.377, 0.25, 0.8809], ["Pb", "2e", 0.7051, 0.25, 0.466], ["F", "2e", 0.1718, 0.25, 0.5242], ["F", "2e", 0.8066, 0.25, 0.1848], ["F", "4f", 0.3695, 0.0108, 0.2791]], "relaxed_in": "r²SCAN", "starting_structure": "a calculated one from the Alexandria database"}, "values": {"refractive_index_at_long_wavelengths": 1.78, "electronic_permittivity": 3.16, "refractive_index_at_589_nm": 1.81, "refractive_index_at_589_nm_by_polarisation": {"at 21° from a": 1.79, "at 37° from c": 1.82, "along b": 1.84}, "birefringence_at_long_wavelengths": 0.037, "birefringence_at_589_nm": 0.046, "abbe_number": 29, "onset_of_direct_absorption_at_1_per_μm_eV": 5.47, "onset_above_band_gap_eV": 0.14, "onset_of_direct_absorption_at_10_per_μm_eV": 5.59, "direct_absorption_at_589_nm_per_μm": 0, "efficiency_of_an_ideal_solar_cell_0.5_μm_thick_by_direct_absorption_percent": 0.0}, "ground_state": {"method": "r²SCAN", "program": "dft", "energy_above_hull_meV_per_atom": 63, "magnetic_order": "none"}, "notes_on_the_results": {"notes": ["Every transition is moved up by 0.70 eV, which makes the least direct gap 5.47 eV, as in HSE06. The band gap in HSE06 is 5.34 eV, and without phonons nothing is absorbed between the two.", "The transition across r²SCAN's least direct gap, at a point near k = (0.43, 0.34, −0.49), is weak: its Kane energy 2|p|²/m is 0.40 eV, as a mean over polarisations. The first transition at that point whose mean Kane energy is 1 eV or more lies 0.16 eV higher.", "The polarisations' onsets lie close together: their spread, from where one reaches 1 per μm to where all do, is 0.01 eV.", "Up to 12 eV, the mean ε₂, smoothed by 0.1 eV, has peaks of 4.9 at 5.9 eV, 4.6 at 8.7 eV and 2.8 at 10.1 eV.", "Spin–orbit coupling, which is left out, narrows the least direct gap by 0.25 eV, and may move the onsets by as much."]}, "run_times": {"this_property": ["HSE06 single point with band energies (14 atoms, 24 k-points, bands at 9 k-points): 16 s on 16 vCPUs (Intel Xeon).", "r²SCAN single point with independent-particle optics (14 atoms, 72 k-points, 36-point k-mesh for the optics, 107 bands, k·p interpolation between the k-points): 71 s on 4 vCPUs (Intel Xeon).", "r²SCAN single point with independent-particle optics (14 atoms, 72 k-points, 1 k-point for the optics, 30 empty bands): 34 s on 4 vCPUs (Intel Xeon).", "Together these used 11 vCPU-minutes."]}}